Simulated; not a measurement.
{"formula": "Sr3Ni3Ga8", "space_group": "Immm", "property": "plasma frequency and Fermi velocity", "method": {"name": "r²SCAN", "program": "The DFT code and BoltzTraP2 26.3.1", "known_error": "In our tests on 28 metals, its plasma frequencies missed the measured ones by 13% in the median and were mostly too high, most of all in the magnets Fe and FeSn, at 1.7 and 2.6 times the measured."}, "notes": ["BoltzTraP2 interpolated the bands from 350 irreducible k-points. The sums over the Fermi surface are at 300 K, without spin–orbit coupling. The plasma frequency is Drude's, unscreened. All electrons are taken to have one mean free path λ, which isn't calculated. Correlations that make electrons heavier are left out."], "structure": {"cell": {"a": 4.23, "b": 10.417, "c": 12.285}, "sites": [["Sr", "2a", 0, 0, 0], ["Sr", "4i", 0, 0, 0.3175], ["Ni", "2d", 0.5, 0, 0.5], ["Ni", "4h", 0, 0.2305, 0.5], ["Ga", "8l", 0, 0.2956, 0.1086], ["Ga", "8l", 0, 0.3382, 0.3273]], "relaxed_in": "r²SCAN", "starting_structure": "a calculated one from the Alexandria database"}, "values": {"plasma_frequency_eV": 3.32, "rms_fermi_velocity_1e5_m_per_s": 5.43, "resistivity_times_mean_free_path_1e-16_ohm_m2": 25.6, "lowest_plasma_frequency_eV": 2.98, "highest_plasma_frequency_eV": 3.81, "resistivity_times_mean_free_path_along_best_axis_1e-16_ohm_m2": 18.1, "resistivity_times_mean_free_path_along_worst_axis_1e-16_ohm_m2": 33.5}, "ground_state": {"method": "r²SCAN", "program": "dft", "energy_above_hull_meV_per_atom": 120, "magnetic_order": "none"}, "notes_on_the_results": {"notes": ["The plasma frequency is 3.81 eV along a, 3.11 along b and 2.98 along c, with a root mean square of 3.32. On their own k-mesh, these sums have 0.28 states per eV and atom at the Fermi level.", "The resistivity times λ is 18.1 × 10⁻¹⁶ Ω m² along a, 31.3 along b and 33.5 along c, with a harmonic mean of 25.6."]}, "run_times": {"this_property": ["r²SCAN single point with band energies, 5 runs (14 atoms, 160 k-points): from 14 s (bands at 350 k-points) to 60 s (bands at 320 k-points) on 16 vCPUs, summing to 2.6 min.", "BoltzTraP2, band interpolation and Boltzmann transport, 3 runs (14 atoms): from 4 s (6 bands, 60 irreducible k-points) to 5 s (8 bands, 350 irreducible k-points) on 4 vCPUs (AMD EPYC), summing to 13 s.", "Together these used 43 vCPU-minutes."]}}